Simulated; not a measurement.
{"series": "Ions by the loss of py from MMe3(py), in the gas", "what_changes": "the central atom, M", "about": "These values are gathered from the members' own records, and the series may have further members that aren't given here. A pair of members is compared in the methods that have both. The methods disagree on it if two put it in opposite orders, each by more than any stated margin, and it's otherwise too close to tell if one is within that margin. Signs are counted likewise. A percentage is null where the mean size is within the margin. Agreement between methods doesn't show that they're right.", "quantities": [{"quantity": "the threshold at 0 K of dissociative ionisation, in eV", "methods_and_checks": ["A threshold is the least energy that an electron has to bring for the parts at rest, with no barrier or resonance calculated, and a negative one means that the step gives out energy. Single points in PySCF, in a triple-zeta basis with diffuse functions (quadruple zeta for CCSD(T)), on ωB97X-D3(BJ) structures, with a shared spin–orbit shift and, unless the value is vertical, zero-point energy. A member may never have been made. Each ion has the lowest form that any start reached. Other isomers weren't searched for, and may lie lower. The check that follows covers only the members that are marked as within it. On 16 measured thresholds of dissociative ionisation (of halomethanes, three hydrides and three carbonyls), ωB97M-V is off by a mean of 0.25 eV (2.1%), which passes the limit of 3% that was set beforehand, as do its trends."], "members": [{"member": "e⁻ + AlMe3(py) → AlMe3⁺ + pyridine + 2 e⁻", "ωB97M-V": 9.98, "PBE0-D3(BJ)": 9.85, "r²SCAN-D4": 9.79, "B2GP-PLYP-D3(BJ)": 9.97, "CCSD(T)": 10.12}, {"member": "e⁻ + GaMe3(py) → GaMe3⁺ + pyridine + 2 e⁻", "ωB97M-V": 9.34, "PBE0-D3(BJ)": 9.21, "r²SCAN-D4": 9.17, "B2GP-PLYP-D3(BJ)": 9.37}, {"member": "e⁻ + InMe3(py) → InMe3⁺ + pyridine + 2 e⁻", "ωB97M-V": 8.79, "PBE0-D3(BJ)": 8.6, "r²SCAN-D4": 8.53, "B2GP-PLYP-D3(BJ)": 8.74}], "agreement": {"margin": 0.05, "all methods": {"on_each_member's_sign": {"agree": 3, "disagree": 0}, "on_each_pair's_order": {"agree": 3, "disagree": 0}}, "PBE0-D3(BJ) against ωB97M-V": {"on_each_member's_sign": {"agree": 3, "disagree": 0}, "on_each_pair's_order": {"agree": 3, "disagree": 0}, "mean_difference": -0.15, "mean_absolute_difference_as_percent_of_the_mean_size": 1.6, "mean_absolute_difference_in_changes_between_members_as_percent_of_their_mean_size": 5.0}, "r²SCAN-D4 against ωB97M-V": {"on_each_member's_sign": {"agree": 3, "disagree": 0}, "on_each_pair's_order": {"agree": 3, "disagree": 0}, "mean_difference": -0.207, "mean_absolute_difference_as_percent_of_the_mean_size": 2.2, "mean_absolute_difference_in_changes_between_members_as_percent_of_their_mean_size": 7.6}, "B2GP-PLYP-D3(BJ) against ωB97M-V": {"on_each_member's_sign": {"agree": 3, "disagree": 0}, "on_each_pair's_order": {"agree": 3, "disagree": 0}, "mean_difference": -0.01, "mean_absolute_difference_as_percent_of_the_mean_size": 0.3, "mean_absolute_difference_in_changes_between_members_as_percent_of_their_mean_size": 6.7}}}, {"quantity": "the threshold at 0 K of dissociative attachment, with the electron on what remains, in eV", "methods_and_checks": ["A threshold is the least energy that an electron has to bring for the parts at rest, with no barrier or resonance calculated, and a negative one means that the step gives out energy. Single points in PySCF, in a triple-zeta basis with diffuse functions (quadruple zeta for CCSD(T)), on ωB97X-D3(BJ) structures, with a shared spin–orbit shift and, unless the value is vertical, zero-point energy. A member may never have been made. Each ion has the lowest form that any start reached. Other isomers weren't searched for, and may lie lower. Thresholds of attachment aren't checked against measurements."], "members": [{"member": "e⁻ + AlMe3(py) → AlMe3⁻ + pyridine", "ωB97M-V": 1.27, "PBE0-D3(BJ)": 1.1, "r²SCAN-D4": 1.08, "B2GP-PLYP-D3(BJ)": 1.24, "CCSD(T)": 1.18}, {"member": "e⁻ + GaMe3(py) → GaMe3⁻ + pyridine", "ωB97M-V": 0.96, "PBE0-D3(BJ)": 0.89, "r²SCAN-D4": 0.86, "B2GP-PLYP-D3(BJ)": 1.03}, {"member": "e⁻ + InMe3(py) → InMe3⁻ + pyridine", "ωB97M-V": 0.52, "PBE0-D3(BJ)": 0.46, "r²SCAN-D4": 0.41, "B2GP-PLYP-D3(BJ)": 0.58}], "agreement": {"margin": 0.05, "all methods": {"on_each_member's_sign": {"agree": 3, "disagree": 0}, "on_each_pair's_order": {"agree": 3, "disagree": 0}}, "PBE0-D3(BJ) against ωB97M-V": {"on_each_member's_sign": {"agree": 3, "disagree": 0}, "on_each_pair's_order": {"agree": 3, "disagree": 0}, "mean_difference": -0.1, "mean_absolute_difference_as_percent_of_the_mean_size": 10.9, "mean_absolute_difference_in_changes_between_members_as_percent_of_their_mean_size": 14.7}, "r²SCAN-D4 against ωB97M-V": {"on_each_member's_sign": {"agree": 3, "disagree": 0}, "on_each_pair's_order": {"agree": 3, "disagree": 0}, "mean_difference": -0.133, "mean_absolute_difference_as_percent_of_the_mean_size": 14.5, "mean_absolute_difference_in_changes_between_members_as_percent_of_their_mean_size": 12.0}, "B2GP-PLYP-D3(BJ) against ωB97M-V": {"on_each_member's_sign": {"agree": 3, "disagree": 0}, "on_each_pair's_order": {"agree": 3, "disagree": 0}, "mean_difference": 0.0333, "mean_absolute_difference_as_percent_of_the_mean_size": 5.8, "mean_absolute_difference_in_changes_between_members_as_percent_of_their_mean_size": 13.3}}}]}